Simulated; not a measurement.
{"formula": "Ni3Rh2Te8", "space_group": "C2/m", "property": "relaxed structure and formation energy", "method": {"name": "r²SCAN", "program": "dft", "known_error": "On magnetic metals in our tests, it missed measured formation enthalpies by 0.08 eV per atom and volumes by 2% on average. Its competing phases and elements may have used any of our builds. Put on one zero, their energies agreed within 0.13 meV per atom in nine of ten, but about one magnetic run in fifty ended in another state."}, "notes": ["A learned potential took the relaxation's first steps, and DFT finished it. No distortion of lower symmetry was looked for, except any that an order of spins or orbitals brings, so the crystal may be unstable against one.", "The values with spin–orbit coupling rest on a further run, with no atom moved and the spins started along c. All the others leave it out.", "The hull is built from a list of measured and predicted phases of these elements, in the same method. Most of those were relaxed by a learned potential and then loosely by DFT, which in a few left the potential's cell as it was.", "In our tests the cohesive energies of 22 transition metals missed by 0.4 eV per atom on average, and a compound carries its elements' errors in proportion.", "The states at the Fermi level are averaged over about 0.1 eV.", "A label such as Ni1 counts that element's sites, in the structure's order.", "The formation energy is relative to ferromagnetic fcc Ni, fcc Rh and trigonal Te.", "Our list of phases has no other structure of this formula, so none was compared."], "caution": "Some of these results are doubtful; see the notes after them.", "values": {"formation_energy_eV_per_atom": -0.258, "energy_above_hull_meV_per_atom": 77, "cohesive_energy_eV_per_atom": 3.57, "band_gap_eV": 0.0, "states_at_fermi_level_per_eV_per_atom": 0.53, "unenhanced_sommerfeld_coefficient_mJ_per_K2_per_mol_of_atoms": 1.26, "density_g_per_cm3": 8.01, "volume_Å3_per_atom": 22.36, "magnetic_order": "antiferromagnetic", "kind_of_order_is_decided_in_this_method": false, "net_moment_μB_per_formula_unit": 0.0, "formation_energy_with_spin_orbit_eV_per_atom": -0.252, "band_gap_with_spin_orbit_eV": 0.0, "states_at_fermi_level_with_spin_orbit_per_eV_per_atom": 0.54, "dimensions_of_bonding": 3, "is_polar": false, "nearest_neighbours_Å": {"Ni–Te": 2.58, "Rh–Te": 2.6}, "neighbours": {"Ni1": "6 Te (4 at 2.58 and 2 at 2.61 Å) and 2 Rh at 2.91 Å [NiTe₆ octahedron, angles 82 to 98°]", "Ni2": "6 Te (2 at 2.59, 2 at 2.62 and 2 at 2.64 Å) [NiTe₆ octahedron, angles 81 to 99°]", "Rh": "6 Te (1 at 2.60, 4 at 2.67 and 1 at 2.89 Å) and 1 Ni at 2.91 Å [RhTe₆ octahedron, uneven bonds, angles 83 to 100°]", "Te1": "3 Ni (1 at 2.61 and 2 at 2.64 Å) and 1 Rh at 2.89 Å", "Te2": "2 Ni at 2.59 Å and 1 Rh at 2.60 Å", "Te3": "2 Ni at 2.58 and 2.62 Å and 2 Rh at 2.67 Å"}, "shortest_distances_of_other_pairs_Å": {"Ni–Ni": 3.88, "Rh–Rh": 3.99}, "lowest_mixture_of_other_formulas": [{"formula": "Ni3Te4", "space_group": "Fd-3m", "share_of_atoms": 0.538, "formation_energy_eV_per_atom": -0.221, "structure_is_by_analogy": true}, {"formula": "RhTe2", "space_group": "C2/m", "share_of_atoms": 0.462, "formation_energy_eV_per_atom": -0.469, "structure_is_by_analogy": true}], "energy_above_that_mixture_meV_per_atom": 77}, "structure": {"cell": {"a": 11.015, "b": 7.945, "c": 6.644, "beta": 90.64}, "sites": [["Ni", "2a", 0, 0, 0], ["Ni", "4h", 0, 0.2528, 0.5], ["Rh", "4i", 0.2634, 0, 0.9776], ["Te", "4i", 0.1208, 0, 0.3395], ["Te", "4i", 0.3695, 0, 0.6296], ["Te", "8j", 0.1192, 0.246, 0.8427]], "relaxed_in": "r²SCAN", "before_relaxation": {"source": "a calculated one from the Alexandria database", "space_group": "C2/m", "cell": {"a": 10.974, "b": 8.042, "c": 6.661, "beta": 90.53}, "sites": [["Ni", "2a", 0, 0, 0], ["Ni", "4h", 0, 0.254, 0.5], ["Rh", "4i", 0.2619, 0, 0.9799], ["Te", "4i", 0.1222, 0, 0.3426], ["Te", "4i", 0.3678, 0, 0.6284], ["Te", "8j", 0.1183, 0.2474, 0.843]]}}, "notes_on_the_results": {"notes": ["Through its 6 Te, Ni1 shares faces with 2 Rh, edges with 4 Ni, and corners with 4 Rh. Through its 6 Te, Ni2 shares edges with 4 Ni, and corners with 8 Rh. Through its 6 Te, Rh shares a face with 1 Ni, edges with 2 Rh, and corners with 10 Ni.", "The RhTe₂ in the mixture lies 37 meV per atom below a measured form, which is in space group Pa-3 (COD 4124648).", "The magnetic order is undecided, since the lowest states are too close to rank with confidence. Only some starts reach its moments, and DFT often gives such a metal moments that the real one lacks, so this one's may not be real."]}, "run_times": {"relaxation_and_ground_state": ["The learned potential PET-OMat, first guess at the structure, which DFT may not use (13 atoms): 13 s on 4 vCPUs (AMD EPYC).", "r²SCAN single point, 5 runs (13 atoms): from 25 s to 49 s (both of those: 36 k-points, spin-polarised) on 4 vCPUs, summing to 3.2 min.", "r²SCAN single point, 18 runs: from 10 s (13 atoms, 128 k-points, spin-polarised, light settings) to 2.3 min (26 atoms, 192 k-points, spin-polarised) on 16 vCPUs, summing to 12 min.", "r²SCAN relaxation, 5 runs (spin-polarised): from 20 s (13 atoms, 144 k-points, 2 steps) to 80 s (26 atoms, 72 k-points, 5 steps) on 16 vCPUs (AMD EPYC), summing to 3.4 min.", "r²SCAN single point with band energies (26 atoms, 192 k-points, bands at 136 k-points, spin-polarised): 2.2 min on 16 vCPUs (AMD EPYC).", "r²SCAN single point with density of states (26 atoms, 36 k-points, 288-point k-mesh for the density of states, spin-polarised): 63 s on 16 vCPUs (AMD EPYC).", "r²SCAN+SOC single point with density of states (26 atoms, 36 k-points, 288-point k-mesh for the density of states): 6.1 min on 16 vCPUs (Intel Xeon).", "Together these used 6.7 vCPU-hours."]}}